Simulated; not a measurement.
{"formula": "BaCaMo2O8", "space_group": "I-4m2", "property": "Bader charges", "method": {"name": "r²SCAN, with Bader's analysis of the density", "program": "our DFT code", "known_error": "In our tests on over 100 crystals, our DFT code's and VASP's mean charges of an element differed by 0.01 e in the median, and by about 0.3 e at most, in perchlorates, where our DFT code's match a calculation with all the electrons."}, "notes": ["A Bader charge is not an oxidation state: in a salt it's usually smaller, and in an alloy it also counts how the atoms share the space.", "Our own script averages the atoms' charges, and gives any maximum of the density on a bond between two like atoms of a non-metal or metalloid to those atoms.", "The remaining notes are on the crystal's structure and ground state.", "In a wide-gap oxide of Ti, V, Nb, Ta, Mo or W, the gap in r²SCAN is typically 0 to 15% below the measured edge of absorption, by our tests."], "values": {"mean_charges_e": {"Ba": 1.66, "Ca": 1.71, "Mo": 2.69, "O": -1.09}, "mean_basin_volumes_Å3": {"Ba": 22.5, "Ca": 13.2, "Mo": 11.2, "O": 18.4}}, "structure": {"cell": {"a": 7.733, "c": 6.872}, "sites": [["Ba", "2a", 0, 0, 0], ["Ca", "2c", 0, 0.5, 0.25], ["Mo", "2b", 0, 0, 0.5], ["Mo", "2d", 0, 0.5, 0.75], ["O", "8i", 0.1852, 0, 0.6524], ["O", "8i", 0.3255, 0, 0.0848]], "relaxed_in": "r²SCAN", "starting_structure": "a calculated one from the Alexandria database"}, "ground_state": {"method": "r²SCAN", "program": "our DFT code", "energy_above_hull_meV_per_atom": 84, "magnetic_order": "none"}, "run_times": {"this_property": ["Our DFT code, r²SCAN single point with Bader charges (12 atoms, 192 k-points): 18 s on 4 vCPUs (AMD EPYC)."]}}